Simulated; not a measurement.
{"formula": "Cs2PtAs", "space_group": "Amm2", "property": "plasma frequency and Fermi velocity", "method": {"name": "r²SCAN+rVV10", "program": "The DFT code and BoltzTraP2 26.3.1", "known_error": "In our tests on 28 metals, its plasma frequencies missed the measured ones by 13% in the median and were mostly too high, most of all in the magnets Fe and FeSn, at 1.7 and 2.6 times the measured."}, "notes": ["BoltzTraP2 interpolated the bands from 1170 irreducible k-points. The sums over the Fermi surface are at 300 K, without spin–orbit coupling. The plasma frequency is Drude's, unscreened. All electrons are taken to have one mean free path λ, which isn't calculated. Correlations that make electrons heavier are left out.", "These are the figures of the magnetic order that is given, and can change much with that order.", "The remaining notes are on the crystal's structure and ground state.", "r²SCAN+rVV10 can give a metal moments that are too large, or that the real one lacks, and can choose the wrong order."], "caution": "Some of these results are doubtful; see the notes after them.", "structure": {"cell": {"a": 6.839, "b": 11.008, "c": 7.462}, "sites": [["Cs", "4d", 0, 0.1678, 0], ["Cs", "4e", 0.5, 0.1753, 0.3337], ["Pt", "4c", 0.292, 0, 0.6697], ["As", "2a", 0, 0, 0.4988], ["As", "2b", 0.5, 0, 0.9288]], "relaxed_in": "r²SCAN+rVV10", "starting_structure": "a calculated one from the Alexandria database"}, "values": {"plasma_frequency_eV": 1.58, "rms_fermi_velocity_1e5_m_per_s": 3.45, "resistivity_times_mean_free_path_1e-16_ohm_m2": 75.6, "lowest_plasma_frequency_eV": 0.17, "highest_plasma_frequency_eV": 2.59, "resistivity_times_mean_free_path_along_best_axis_1e-16_ohm_m2": 32.4, "resistivity_times_mean_free_path_along_worst_axis_1e-16_ohm_m2": null}, "ground_state": {"method": "r²SCAN+rVV10", "program": "dft", "energy_above_hull_meV_per_atom": 0, "magnetic_order": "antiferromagnetic"}, "notes_on_the_results": {"notes": ["The plasma frequency is 2.59 eV along a, 0.88 along c and 0.17 along b, with a root mean square of 1.58. On their own k-mesh, these sums have 0.28 states per eV and atom at the Fermi level.", "The resistivity times λ is 32.4 × 10⁻¹⁶ Ω m² along a, 117 along c and 3000 along b, with a harmonic mean of 75.6. A product of over 999 isn't given as a value, since it is only rough, and the k-mesh's noise can make it far too low.", "A plasma frequency under 0.2 eV may be mostly the k-mesh's noise.", "The remaining notes are on the crystal's structure and ground state.", "Spin–orbit coupling takes the ground state's density of states at the Fermi level from 0.31 to 0.38 per eV per atom."]}, "run_times": {"this_property": ["r²SCAN+rVV10 single point with band energies, 10 runs (16 atoms, 180 k-points, spin-polarised): from 35 s (bands at 80 k-points) to 5.1 min (bands at 585 k-points) on 16 vCPUs, summing to 31 min.", "BoltzTraP2, band interpolation and Boltzmann transport, 5 runs (16 atoms, 10 bands): from 3 s (36 irreducible k-points) to 9 s (1,170 irreducible k-points) on 4 vCPUs (AMD EPYC), summing to 24 s.", "Together these used 8.4 vCPU-hours."]}}